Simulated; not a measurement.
{"formula": "C2HK5N4", "space_group": "P4/ncc", "property": "band gap", "method": {"name": "HSE06, without phonons or spin–orbit coupling, but for the values that name the coupling", "program": "dft", "known_error": "In our tests on crystals other than halides to which it gave 4 to 6 eV, HSE06 missed 14 measured band gaps by 0.4 eV on average, nearly always too narrow, and 28 edges of absorption by as much, either way."}, "structure": {"origin_choice": 2, "cell": {"a": 8.982, "c": 10.915}, "sites": [["K", "4c", 0.25, 0.25, 0.1509], ["K", "16g", 0.0442, 0.6453, 0.1019], ["C", "8f", 0.1037, 0.8963, 0.25], ["N", "16g", 0.0551, 0.6532, 0.8478], ["H", "4c", 0.25, 0.25, 0.4023]], "relaxed_in": "r²SCAN+rVV10", "starting_structure": "a measured one from the Crystallography Open Database"}, "values": {"band_gap_eV": 5.27, "gap_type": "direct", "valence_top_at": "Γ", "conduction_bottom_at": "Γ", "least_direct_gap_eV": 5.27, "band_gap_with_spin_orbit_eV": 5.27}, "ground_state": {"method": "r²SCAN+rVV10", "program": "dft", "energy_above_hull_meV_per_atom": 0, "band_gap_eV": 4.46, "magnetic_order": "none"}, "notes_on_the_results": {"notes": ["The conduction bands are as low at M, to within 0.01 eV.", "Spin–orbit coupling doesn't change the gap in r²SCAN on this structure, and so is taken not to change HSE06's."]}, "run_times": {"this_property": ["HSE06 single point with band energies (48 atoms, 8 k-points, bands at 3 k-points): 27 s on 32 vCPUs (AMD EPYC).", "r²SCAN single point, 2 runs (48 atoms): 7 s (3×3×3 k-mesh) and 16 s (54 k-points) on 16 vCPUs (AMD EPYC).", "r²SCAN single point with band energies, 2 runs (48 atoms, 3×3×3 k-mesh): 11 s (bands at 3 k-points) and 16 s (bands at 15 k-points) on 16 vCPUs (AMD EPYC).", "r²SCAN+SOC single point with band energies (48 atoms, 3×3×3 k-mesh, with a search for the band edges over many further k-points): 47 s on 16 vCPUs (AMD EPYC).", "Together these used 40 vCPU-minutes.", "Of these, the runs added for a study of the band edges with spin–orbit coupling (methods run: r²SCAN, r²SCAN+SOC) used 26 vCPU-minutes.", "A calculation may also rest on runs that weren't added for it."]}}